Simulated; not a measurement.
{"material": "amorphous SiO₂/largely crystalline HfO₂ with an oxide layer of Sc", "family": "dipole layers between amorphous silica and largely crystalline hafnia", "design": {"dopant": "Sc", "codopant": null, "share": 50}, "added_cations_1e14_per_cm2": {"Sc": 7.26}, "method": "Learned potentials made this structure. NEP89 quenched the two films, and PET-MAD relaxed them, and then, with every mass set to 25 u, melted the middle of the stack at 5000 K, held it at 3200 K for 4.5 ps, cooled it to 1400 K in 9 ps and then to 100 K, and relaxed it. r²SCAN at 500 eV (PAW, Γ point, dipole correction) then relaxed it for up to 12 steps, towards 0.12 eV/Å. Atoms tagged 0 stayed where the potentials put them, and those tagged 2 moved as one body. The undoped stacks' and crystalline oxides' values were calculated beforehand in the DFT code, with the same PAW files. A threshold shift is the vacuum step of a blank, which is the same stack with a layer of HfO₂, less this stack's.", "check_against_measurements": "This method missed its check: for six elements, differences between mean shifts were 0.32 V off, where 0.25 was allowed and predicting no change gives 0.44. That supports a large change's direction, and not its size. The other quantities are unchecked. Measured with Sc alone, in other stacks: −0.05 V for a whole film of its oxide, with fixed charge taken out (Adachi et al., ECS Transactions 11(4), 157, 2007).", "limits": "There is no silicon channel, gate metal or fixed charge, and the layer was put at the interface by hand. The potentials have no explicit long-range electrostatics. PET-MAD's energies favour large dipoles more than r²SCAN's do, so it probably exaggerates differences between layers. The slab's free faces can set its gap. The melt's height is fixed by an assumed volume for each oxide, which the added thickness mostly repeats.", "note": "This is one small glass. Its step scatters from glass to glass by 0.6 to 1.2 V, depending on the layer, so only the mean of many is a prediction. A state's shares are as the DFT code divides it among the atoms, and another division would give other shares.", "zero_of_the_shifts": "The blank only adds HfO₂ to HfO₂, which should shift nothing, yet its vacuum step lies 0.26 ± 0.05 V from that of the stack with no layer, for an unknown cause. So the zero of these shifts is unsure by about that much, and those from the blank were mostly more negative than the measured ones. This layer's mean shift is negative from the blank and positive from the stack with no layer, so the calculation doesn't show which way it moves a threshold.", "threshold_shift_of_all_cells_V": {"mean": -0.062, "standard_error": 0.065, "cells": 127, "mean_from_the_stack_with_no_layer": 0.209}, "r2SCAN": {"vacuum_step_hafnia_less_silica_eV": -0.356, "slab_gap_eV": 4.405, "highest_filled_state_shares": {"O": 0.96, "Si": 0.0, "Hf": 0.04, "Sc": 0.0}, "lowest_empty_state_shares": {"O": 0.56, "Si": 0.18, "Hf": 0.16, "Sc": 0.1}, "threshold_shift_V": -1.193, "largest_force_left_eV_per_angstrom": 0.1, "dopants": {"Sc": {"effective_coordination_number": 4.55, "oxygen_bond_angstrom": 2.046, "share_of_its_oxygens_on_Si": 0.42, "share_of_its_oxygens_on_Hf": 0.54}}, "Si_O_Si_bridges": 43, "oxygens_on_one_Si": 10, "O_O_bonds": 0}, "structure_from_the_learned_potentials": {"cell_angstrom": [10.5, 10.5, 29.0], "elements": "O O Si O O O O O O O Si O O O Si Si O O Si Si O O Si Si O O Si O Si Si O Si Si Si Si Si O Si Si O Si O Si O O O O O Si O O O O O O Si O O O O O O O Si O O Si O O O O O Hf O O Hf O O O O O Hf Hf Hf O Hf O O O O Hf O O O Hf O O Hf Hf O O O O O O O Hf O O O Hf Hf Hf O O O O O O O O Hf O O O Hf Hf Hf O Hf O Hf O O Hf O O O O Hf Hf Hf O O Sc O O O O O Sc O Sc Sc O Sc O O Sc Sc Sc O O O", "tags": "01011101001011010000100101111100011100000000010100001111011111011111100021121221221111222221221111221121121221112112212122112112122221121122122111111111111111111111", "positions_angstrom": [[8.918, 8.432, 8.49], [2.039, 7.432, 14.329], [9.775, 1.052, 7.256], [8.113, 10.151, 10.248], [0.322, 9.583, 10.051], [6.015, 0.553, 11.401], [4.837, 8.443, 8.088], [2.72, 7.934, 11.843], [6.283, 1.078, 8.704], [0.777, 1.049, 6.669], [6.107, 9.806, 12.546], [5.702, 6.305, 5.659], [0.394, 9.127, 13.075], [4.598, 6.947, 10.045], [7.134, 6.383, 6.532], [0.816, 0.29, 12.96], [3.78, 4.45, 5.404], [2.109, 9.531, 5.544], [1.842, 8.138, 6.385], [5.511, 2.351, 8.058], [7.536, 9.563, 13.181], [2.535, 3.349, 7.358], [4.111, 5.93, 6.055], [8.038, 3.993, 10.564], [6.579, 3.515, 7.835], [2.417, 0.174, 12.813], [0.593, 0.752, 10.001], [4.077, 5.385, 11.941], [1.468, 7.771, 12.878], [9.266, 8.986, 9.96], [4.159, 5.885, 7.679], [8.142, 3.76, 7.557], [2.794, 3.078, 8.927], [5.376, 4.832, 14.925], [2.968, 4.22, 11.551], [9.43, 6.51, 11.999], [8.94, 2.442, 6.956], [2.239, 0.499, 6.242], [9.228, 8.556, 6.899], [8.087, 7.658, 6.13], [5.133, 6.892, 8.522], [8.111, 5.044, 6.532], [3.501, 2.99, 6.093], [4.367, 2.756, 9.127], [4.866, 2.257, 6.584], [0.31, 1.06, 11.573], [2.849, 6.98, 5.736], [6.512, 4.542, 10.908], [3.508, 9.333, 8.417], [3.264, 0.193, 7.523], [6.653, 6.576, 8.074], [2.259, 8.384, 7.954], [9.062, 7.697, 10.918], [5.608, 3.8, 16.154], [4.296, 3.086, 11.664], [4.05, 8.185, 10.982], [0.204, 7.961, 6.442], [2.459, 4.248, 10.007], [7.806, 2.342, 10.685], [6.106, 6.241, 15.028], [5.363, 8.543, 11.853], [0.233, 1.078, 14.226], [8.663, 4.085, 9.068], [7.102, 0.924, 10.197], [3.606, 9.486, 10.028], [6.968, 0.613, 18.18], [5.36, 4.357, 12.009], [1.864, 1.735, 9.497], [3.75, 5.123, 14.892], [9.102, 10.183, 6.647], [2.8, 1.732, 5.311], [9.939, 0.973, 8.876], [10.376, 7.929, 23.262], [3.394, 3.818, 18.27], [10.209, 5.434, 18.107], [6.876, 2.681, 23.265], [1.468, 2.932, 19.614], [1.629, 3.974, 23.636], [3.376, 1.206, 21.875], [4.614, 6.317, 17.467], [10.374, 9.18, 21.679], [3.376, 2.68, 23.263], [5.062, 10.114, 18.186], [10.374, 6.766, 19.63], [8.797, 6.937, 13.418], [8.654, 4.1, 18.046], [8.626, 1.535, 23.689], [3.376, 6.456, 21.877], [6.877, 6.456, 21.876], [8.624, 9.224, 23.637], [8.626, 5.343, 22.164], [8.582, 5.695, 20.117], [10.377, 6.458, 21.873], [1.625, 1.533, 23.687], [1.854, 9.82, 18.28], [2.178, 6.144, 17.365], [6.468, 8.544, 18.399], [10.324, 1.562, 19.608], [3.376, 7.93, 23.264], [5.126, 1.534, 23.688], [4.676, 8.581, 16.044], [1.24, 3.484, 16.044], [10.375, 1.207, 21.876], [1.581, 0.451, 20.086], [5.068, 10.405, 13.628], [5.126, 6.784, 23.689], [5.3, 4.47, 18.202], [6.875, 9.179, 21.68], [10.375, 3.931, 21.682], [8.148, 8.47, 16.209], [7.07, 6.982, 19.627], [8.464, 9.734, 17.827], [6.877, 7.928, 23.264], [1.674, 5.653, 19.981], [3.567, 1.93, 14.459], [5.122, 3.974, 23.637], [8.622, 3.976, 23.639], [3.328, 0.852, 18.273], [6.876, 1.206, 21.877], [5.165, 3.012, 19.828], [8.628, 6.783, 23.689], [5.126, 0.093, 22.164], [10.272, 2.726, 17.876], [1.289, 8.038, 19.053], [3.376, 3.93, 21.679], [3.316, 2.165, 19.784], [6.917, 1.869, 19.824], [1.625, 0.094, 22.161], [5.149, 5.937, 19.91], [5.126, 5.344, 22.164], [5.125, 9.224, 23.637], [8.624, 0.095, 22.164], [6.876, 3.929, 21.681], [5.219, 0.444, 20.056], [3.186, 6.788, 19.024], [1.624, 9.224, 23.635], [8.607, 0.388, 20.064], [6.845, 3.096, 18.12], [3.376, 9.178, 21.68], [10.376, 2.68, 23.265], [1.411, 4.215, 17.931], [1.625, 5.344, 22.164], [1.625, 6.783, 23.689], [5.226, 0.687, 16.439], [10.025, 1.999, 15.915], [2.219, 9.71, 16.357], [10.377, 0.036, 18.104], [5.879, 4.115, 13.511], [3.66, 8.713, 18.743], [8.508, 3.327, 16.154], [3.983, 1.288, 12.666], [8.977, 4.993, 11.468], [8.839, 8.663, 14.275], [6.882, 1.907, 16.423], [0.556, 6.593, 12.2], [3.803, 10.393, 15.316], [7.137, 5.765, 17.994], [1.936, 3.804, 12.662], [2.498, 3.557, 14.569], [6.289, 7.437, 16.536], [3.25, 6.994, 15.828], [8.692, 2.913, 19.757], [8.532, 0.649, 16.196], [8.868, 8.055, 19.097]]}, "structure_after_r2SCAN": {"cell_angstrom": [10.5, 10.5, 29.0], "elements": "O O Si O O O O O O O Si O O O Si Si O O Si Si O O Si Si O O Si O Si Si O Si Si Si Si Si O Si Si O Si O Si O O O O O Si O O O O O O Si O O O O O O O Si O O Si O O O O O Hf O O Hf O O O O O Hf Hf Hf O Hf O O O O Hf O O O Hf O O Hf Hf O O O O O O O Hf O O O Hf Hf Hf O O O O O O O O Hf O O O Hf Hf Hf O Hf O Hf O O Hf O O O O Hf Hf Hf O O Sc O O O O O Sc O Sc Sc O Sc O O Sc Sc Sc O O O", "tags": "01011101001011010000100101111100011100000000010100001111011111011111100021121221221111222221221111221121121221112112212122112112122221121122122111111111111111111111", "positions_angstrom": [[8.918, 8.432, 8.49], [1.997, 7.374, 14.275], [9.775, 1.052, 7.256], [8.13, 10.168, 10.216], [0.33, 9.576, 10.03], [6.03, 0.552, 11.364], [4.837, 8.443, 8.088], [2.742, 7.922, 11.824], [6.283, 1.078, 8.704], [0.777, 1.049, 6.669], [6.143, 9.8, 12.499], [5.702, 6.305, 5.659], [0.415, 9.115, 13.016], [4.594, 6.943, 10.034], [7.134, 6.383, 6.532], [0.854, 0.268, 12.913], [3.78, 4.45, 5.404], [2.109, 9.531, 5.544], [1.842, 8.138, 6.385], [5.511, 2.351, 8.058], [7.585, 9.558, 13.092], [2.535, 3.349, 7.358], [4.111, 5.93, 6.055], [8.021, 4.0, 10.553], [6.579, 3.515, 7.835], [2.445, 0.143, 12.72], [0.6, 0.745, 9.99], [4.079, 5.387, 11.897], [1.467, 7.749, 12.827], [9.27, 8.99, 9.958], [4.159, 5.885, 7.679], [8.142, 3.76, 7.557], [2.794, 3.078, 8.927], [5.447, 4.78, 14.828], [2.947, 4.244, 11.525], [9.432, 6.521, 11.976], [8.94, 2.442, 6.956], [2.239, 0.499, 6.242], [9.228, 8.556, 6.899], [8.087, 7.658, 6.13], [5.133, 6.892, 8.522], [8.111, 5.044, 6.532], [3.501, 2.99, 6.093], [4.367, 2.756, 9.127], [4.866, 2.257, 6.584], [0.308, 1.054, 11.552], [2.849, 6.98, 5.736], [6.475, 4.523, 10.813], [3.508, 9.333, 8.417], [3.264, 0.193, 7.523], [6.653, 6.576, 8.074], [2.259, 8.384, 7.954], [9.024, 7.71, 10.911], [5.651, 3.742, 16.053], [4.254, 3.087, 11.613], [4.061, 8.186, 10.971], [0.204, 7.961, 6.442], [2.445, 4.261, 9.977], [7.815, 2.348, 10.684], [6.216, 6.163, 14.93], [5.397, 8.536, 11.81], [0.286, 1.046, 14.182], [8.663, 4.085, 9.068], [7.12, 0.936, 10.182], [3.609, 9.49, 10.022], [7.022, 0.616, 18.08], [5.342, 4.339, 11.936], [1.877, 1.726, 9.492], [3.825, 5.086, 14.784], [9.102, 10.183, 6.647], [2.8, 1.732, 5.311], [9.939, 0.973, 8.876], [10.441, 7.844, 23.13], [3.444, 3.778, 18.153], [10.271, 5.426, 17.995], [6.94, 2.596, 23.132], [1.518, 2.896, 19.512], [1.693, 3.889, 23.504], [3.44, 1.121, 21.743], [4.67, 6.288, 17.342], [10.439, 9.095, 21.546], [3.44, 2.595, 23.13], [5.126, 10.1, 18.097], [10.437, 6.742, 19.524], [8.876, 6.95, 13.422], [8.705, 4.101, 17.956], [8.691, 1.45, 23.557], [3.44, 6.372, 21.745], [6.942, 6.371, 21.744], [8.689, 9.139, 23.504], [8.691, 5.259, 22.032], [8.645, 5.645, 19.985], [10.441, 6.373, 21.741], [1.689, 1.448, 23.555], [1.914, 9.79, 18.171], [2.237, 6.11, 17.262], [6.521, 8.522, 18.286], [10.383, 1.529, 19.494], [3.441, 7.845, 23.132], [5.19, 1.449, 23.556], [4.706, 8.502, 15.84], [1.278, 3.475, 15.956], [10.44, 1.122, 21.744], [1.644, 0.409, 19.963], [5.105, 10.402, 13.566], [5.191, 6.699, 23.556], [5.343, 4.438, 18.09], [6.94, 9.094, 21.548], [10.44, 3.846, 21.55], [8.183, 8.474, 16.128], [7.135, 6.953, 19.508], [8.514, 9.729, 17.752], [6.942, 7.844, 23.131], [1.73, 5.604, 19.849], [3.584, 1.905, 14.352], [5.186, 3.89, 23.505], [8.687, 3.891, 23.506], [3.394, 0.822, 18.171], [6.941, 1.122, 21.745], [5.214, 2.975, 19.714], [8.693, 6.698, 23.557], [5.19, 0.008, 22.032], [10.314, 2.716, 17.781], [1.368, 7.999, 18.958], [3.44, 3.845, 21.547], [3.366, 2.138, 19.675], [6.975, 1.858, 19.729], [1.689, 0.009, 22.029], [5.205, 5.894, 19.786], [5.19, 5.259, 22.032], [5.19, 9.139, 23.505], [8.689, 0.01, 22.032], [6.94, 3.844, 21.549], [5.29, 0.396, 19.953], [3.242, 6.763, 18.906], [1.688, 9.139, 23.503], [8.666, 0.328, 19.93], [6.907, 3.097, 18.038], [3.44, 9.093, 21.547], [10.44, 2.595, 23.132], [1.46, 4.201, 17.844], [1.69, 5.259, 22.032], [1.689, 6.699, 23.557], [5.29, 0.632, 16.339], [10.06, 2.014, 15.836], [2.253, 9.711, 16.253], [10.436, 0.009, 17.996], [5.916, 4.057, 13.406], [3.725, 8.675, 18.569], [8.548, 3.334, 16.065], [4.013, 1.264, 12.58], [8.933, 5.009, 11.466], [8.894, 8.699, 14.238], [6.933, 1.886, 16.342], [0.566, 6.602, 12.077], [3.844, 10.355, 15.227], [7.19, 5.755, 17.873], [1.905, 3.85, 12.625], [2.536, 3.538, 14.503], [6.334, 7.406, 16.418], [3.306, 6.943, 15.72], [8.754, 2.868, 19.658], [8.577, 0.646, 16.109], [8.925, 8.014, 18.979]]}, "run_times": ["melt and quench of 2 cells with the learned potential PET-MAD, 64 runs (164 atoms): 3,988 to 5,623 s each on 4 vCPUs (AMD EPYC).", "r²SCAN relaxation, 127 runs (164 atoms): 100 to 1,087 s each on 16 vCPUs (AMD EPYC, Intel Xeon).", "HSE06 single point, 4 runs (164 atoms): 388 to 533 s each on 16 vCPUs (AMD EPYC)."]}